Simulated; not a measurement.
{"formula": "Be2SeS", "space_group": "P-4m2", "property": "piezoelectric response", "method": {"name": "r²SCAN, from the Berry phases and stresses of strained cells, the Born charges and the vibrations at Γ, at 0 K", "program": "dft", "known_error": "In our tests of r²SCAN on three crystals like wurtzite, d₃₃ was 2 to 20% from the measured one, and a soft crystal's coefficients, or those whose electrons' and atoms' parts largely cancel, can be much further off."}, "notes": ["The coefficients are the independent ones of one domain, in Voigt's notation, with x along a and y in the plane of a and b. e is for a held strain, and d for a free crystal.", "The remaining notes are on the crystal's structure and ground state.", "The gap in r²SCAN is typically 20 to 30% too narrow, by our tests."], "caution": "Some of these results are doubtful; see the notes after them.", "structure": {"cell": {"a": 3.547, "c": 5.013}, "sites": [["Be", "2g", 0, 0.5, 0.2634], ["Se", "1a", 0, 0, 0], ["S", "1c", 0.5, 0.5, 0.5]], "relaxed_in": "r²SCAN", "starting_structure": "a calculated one, made by putting other elements into a structure from the Materials Project or the Crystallography Open Database and relaxing it with the learned potential PET-OMat"}, "values": {"largest_longitudinal_e_C_per_m2": 0.3, "largest_longitudinal_d_pC_per_N": 1.9, "largest_shear_d_pC_per_N": 3.3, "size_of_hydrostatic_d_pC_per_N": 0.0, "largest_longitudinal_g_mV_m_per_N": 29.2, "largest_thickness_coupling_k2_percent": 0.7, "largest_shear_thickness_coupling_k2_percent": 1.3, "largest_clamped_film_e31f_C_per_m2": 0.26, "largest_harvesting_figure_GPa": 1.1, "e_C_per_m2": {"e15": -0.26, "e31": -0.26}, "d_pC_per_N": {"d15": -3.3, "d31": -1.6}, "elastic_constants_GPa": {"C11": 183, "C12": 24.7, "C13": 57.5, "C33": 148, "C44": 78.0, "C66": 45.6}}, "ground_state": {"method": "r²SCAN", "program": "dft", "energy_above_hull_meV_per_atom": 16, "magnetic_order": "none"}, "notes_on_the_results": {"notes": ["The longitudinal e is largest in size along (x, y, z) = (0.82, 0.00, 0.58), at −0.30 C/m². Of that, −0.77 comes from the electrons with the atoms held, and +0.47 from the atoms' shifts, to which the vibration at 528 cm⁻¹ (84% Be and 11% S, by kinetic energy) gives +0.31.", "A plate's most nearly longitudinal thickness vibration has a coupling k² of up to 0.7%, with the plate's normal along (x, y, z) = (0.81, 0.00, 0.58). Along it, the static permittivity with the cell held is 7.3, and the stiffness against stretching is 193 GPa. A shear thickness vibration's k² is up to 1.3%, with the normal along a. Its motion is along (x, y, z) = (0.00, 0.00, 1.00), with an e of 0.26 C/m² in size and a stiffness at zero field of 78.0 GPa. The static permittivity along that normal is 7.3.", "In a film that its substrate holds in the plane, the transverse coefficient e₃₁,f, which is the charge on its faces for a stretch in the plane, is up to 0.26 C/m² in size, with the film's normal along the lattice's [110]. With that normal, e₃₁,f is −0.26 C/m² for a stretch along (x, y, z) = (0.50, −0.50, 0.71), against +0.26 for one across that. Of the −0.26, −0.67 comes from the electrons with the atoms held, and +0.41 from the atoms' shifts, which follow the vibration at 528 cm⁻¹ (84% Be and 11% S, by kinetic energy). The harvesting figure e₃₁,f²/ε is up to 1.1 GPa, with the normal along the lattice's [110], where the film's relative permittivity is 7.3.", "In size, the largest longitudinal d is 1.9 pC/N, along (x, y, z) = (0.82, 0.00, 0.58). The largest voltage coefficient g of a plate with electrodes on its faces, which is d over the free crystal's permittivity, both along its normal, is 29.2 mV m/N, along (x, y, z) = (0.82, 0.00, 0.58). The largest shear coefficient of any cut is 3.3 pC/N in size, with the field along a, and the shear in a plane that contains the field. The crystal isn't polar, so an equal pressure on all sides gives no polarisation.", "The electrons' and the atoms' parts largely cancel, so e and the figures that follow from it are rough.", "The remaining notes are on the crystal's structure and ground state.", "Another structure of this formula, one from Alexandria in space group I-42d, lies 6 meV per atom below the crystal."]}, "run_times": {"this_property": ["r²SCAN DFPT Γ-point phonons, permittivity and Born charges with their ground state (4 atoms, 150 k-points, further k-points of its own for the field's response): 19 s on 4 vCPUs (Intel Xeon 6975P-C).", "r²SCAN single point with Berry-phase polarisation, 5 runs (4 atoms, 245 k-points): 2 to 6 s each on 4 vCPUs, summing to 22 s.", "Together these used 2.7 vCPU-minutes."]}}